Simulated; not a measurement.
{"formula": "Nb14RhPt", "space_group": "Cmmm", "property": "optical response and colour of a metal", "method": {"name": "r²SCAN", "program": "dft", "known_error": "In our tests on 21 metals, its reflectance near 633 nm missed the measured one by 4 percentage points in the median, but by 19 to 28 in copper, TiN and AuAl₂, and in an earlier test by 38 in VN."}, "notes": ["The spectrum is that of independent particles, without local fields or spin–orbit coupling. The free electrons' damping isn't calculated, but taken as 0.1 eV. The transitions between bands are smeared by 0.1 eV, and their lifetimes, which would smooth peaks and dips, are left out.", "A reflectance is a flat surface's at normal incidence, and the colour is that of its mirror reflection in daylight. They and ε are means over polarisations. The film is free-standing and has that mean ε, and the sunlight is AM1.5G. The sphere is far smaller than the wavelength, and a value for a range is a mean over photon energy.", "The lowest plasmon is taken as the first energy at which ε₁ rises through zero with an ε₂ under 2, or under 5 if that zero is sharp. The strongest peak of energy loss can lie far higher. Over 8 eV ε₁ often grazes zero, so the plasmon can be many eV wide, and another zero could have counted. Its energy hasn't been tested against measurement."], "values": {"unscreened_plasma_energy_of_free_electrons_eV": 5.36, "least_unscreened_plasma_energy_over_polarisations_eV": 4.67, "polarisation_of_plasmon_and_onset": "along a", "lowest_plasmon_eV": 11.3, "interband_onset_eV": null, "reflectance_percent": {"450 nm": 56, "550 nm": 65, "633 nm": 67, "650 nm": 68}, "permittivity_at_633_nm": {"ε1": -12, "ε2": 27}, "interband_ε2": {"0.5 eV": 137, "0.75 eV": 90, "1 eV": 62, "1.25 eV": 47, "1.5 eV": 35, "2 eV": 26, "3 eV": 18, "5 eV": 16}, "plasmonic_quality_−ε1/ε2_at_633_nm": 0.44, "colour_CIELAB": {"L*": 84, "a*": -1, "b*": 7, "C*": 7}, "sunlight_absorbed_by_an_opaque_piece_percent": 30, "daylight_through_a_10_nm_film_percent": 18, "width_of_hyperbolic_range_eV": 0.0, "absorption_of_a_small_sphere_in_water_um2_per_um3": {"400 to 700 nm": 13, "700 to 1350 nm": 2.9}, "mean_interband_ε2_from_800_to_2500_nm": 69}, "structure": {"cell": {"a": 6.608, "b": 9.301, "c": 9.101}, "sites": [["Nb", "2a", 0, 0, 0], ["Nb", "2b", 0.5, 0, 0], ["Nb", "4e", 0.25, 0.25, 0], ["Nb", "4f", 0.25, 0.25, 0.5], ["Nb", "8n", 0, 0.249, 0.2556], ["Nb", "8o", 0.2535, 0, 0.2549], ["Rh", "2c", 0.5, 0, 0.5], ["Pt", "2d", 0, 0, 0.5]], "relaxed_in": "r²SCAN", "starting_structure": "a calculated one from the Alexandria database"}, "ground_state": {"method": "r²SCAN", "program": "dft", "energy_above_hull_meV_per_atom": 35, "magnetic_order": "none"}, "notes_on_the_results": {"notes": ["The free electrons' plasma energy is 5.36 eV (6.1 along a, 5.3 along b and 4.7 along c). The plasmon is given for light polarised along a, where the crystal conducts best. With the transitions between bands, the lowest plasmon lies at 11.30 eV, where that polarisation's ε₁ rises through zero and ε₂, with the free electrons' part, is 1.5.", "Up to 8 eV, the mean ε₂ of the transitions between bands has a local peak of 19 at 4.6 eV. For light polarised along a, the ε₂ of the transitions between bands is already over 1 at 0.3 eV, the lowest energy that is looked at, so no onset is given. A clear window, in which it stays under 1 just above the plasmon, is looked for only where the plasmon lies under 5 eV.", "At 633 nm, depending on the polarisation, it reflects 70% along a, 62% along b and 69% along c, a contrast of 8 points.", "The absorption of a small sphere of it in water has no strong, clear peak between 0.5 and 5 eV, but rises to 30 μm² per μm³ by 5 eV. The sphere's plasmon needs ε₁ near −3.5 and a small ε₂.", "From 3.57 eV to 4.32 eV, ε₁ is negative for one polarisation and positive for another, and that is the widest of several such stretches. But to count as hyperbolic it has to be larger in size than ε₂ in both, and no such range is 0.05 eV wide. Within that stretch it comes nearest at 4.07 eV, where ε is −0.28 + 15i along a, 0.88 + 17i along b and −0.83 + 15i along c."]}, "run_times": {"this_property": ["r²SCAN single point with independent-particle optics (16 atoms, 240 k-points, 120-point k-mesh for the optics, 274 bands, k·p interpolation between the k-points): 56 s on 16 vCPUs (AMD EPYC)."]}}